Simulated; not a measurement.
{"formula": "Bi3Ga5O12", "space_group": "Ia-3d", "property": "point defect", "of": {"defect": "Bi on Ga's site", "site": ["Ga", "16a", 0, 0, 0]}, "method": {"name": "r²SCAN supercell at one k-point, searched from several starting structures in PBEsol, relaxed in VASP, given its energies by single points in our DFT code, corrected for its size, and set against HSE06's band edges", "program": "VASP 6.6.1 for the supercells' structures, with our DFT code for their energies, our DFT code for the band edges and the permittivity, and pydefect 0.10.1 for the correction", "known_error": "This sort of defect wasn't checked systematically, but donors' levels deeper than 0.1 eV were 0.4 eV from measured ones on average, and anion vacancies' 0.6 eV; formation energies were 0.5 eV off for Schottky and Frenkel pairs, nearly all in halides, and a like calculation of neutral oxygen vacancies was 0.8 eV off. All those tests but the oxygen vacancies' had VASP's energies for the supercells, and not our DFT code's. The cells weren't relaxed again in our DFT code, which would usually change the energies only slightly. A capture's relaxation and emission peak are more sensitive to that."}, "notes": ["Charges from +2 to 0 were calculated, in a supercell of 80 atoms whose images lie 10.9 Å apart. There, at one mean-value k-point, away from Γ, VASP relaxed twelve defect structures with PBEsol, and then, with r²SCAN, the best at each charge that the defect held. A relaxation stops, often at its first step in the second functional, once it is predicted to gain under 4 meV more in the first or 8 meV in the second, and that gain is counted. One that runs out of steps may have up to 50 meV left. The size correction (after Kumagai and Oba) uses a static permittivity of 54. Of two sites it is on the one that is lowest at a charge of +2, by 1.36 eV in PBEsol. Its other charges were started only there, and on another site its levels may differ.", "Only the nearest neighbours are listed, so longer bonds may be left out. In such a compound of Bi, HSE06's gap may be too wide as well as too narrow, and the levels' depths err with it. The edges' error also passes into the formation energies of charged states, and of those with a shallow or localised carrier.", "The remaining notes are on the crystal's structure and ground state.", "With spin–orbit coupling a gap in r²SCAN is usually too narrow, so it needn't be nearer the real one than the gap without."], "caution": "Some of these results are doubtful; see the notes after them.", "structure": {"cell": {"a": 12.534}, "sites": [["Bi", "24c", 0.125, 0, 0.25], ["Ga", "16a", 0, 0, 0], ["Ga", "24d", 0.375, 0, 0.25], ["O", "96h", 0.0311, 0.0514, 0.6478]], "relaxed_in": "r²SCAN", "starting_structure": "a calculated one from the Alexandria database"}, "values": {"host_band_gap_eV": 4.41, "stable_charges": [2, 0], "further_charges_may_be_stable": true, "transition_levels": [{"charges": "+2/0", "above_valence_band_eV": 1.52, "below_conduction_band_eV": 2.89}], "formation_energy_with_fermi_level_at_valence_band_top_eV": {"+2": -1.74, "+1": -0.04, "0": 1.3}, "formation_energy_with_fermi_level_in_mid_gap_eV": 1.3, "growth_for_these_energies": {"favours_the_defect": "most", "chemical_potentials_from_elements_at_0_K_eV": {"Bi": 0.0, "Ga": -2.09}, "in_equilibrium_with": ["the phases into which the crystal would decompose, in its place", "solid Bi₂O₃ from the Materials Project", "solid Bi₂Ga₄O₉ from the Materials Project"]}, "capture_of_a_carrier": {"charge_before": 2, "captures": "electron", "zero_phonon_line_eV": 2.7, "relaxation_energy_eV": 1.2, "mean_phonon_energy_meV": 75, "huang_rhys_factor": null, "classical_barrier_to_nonradiative_capture_eV": null, "emission_peak_if_radiative_eV": 1.51, "emission_width_at_300_K_eV": 0.75}}, "ground_state": {"method": "r²SCAN", "program": "our DFT code", "energy_above_hull_meV_per_atom": 25, "magnetic_order": "none"}, "notes_on_the_results": {"notes": ["Aligned by the mean electrostatic potential, HSE06's valence-band top lies 0.55 eV below r²SCAN's, and its conduction-band bottom 0.21 eV above r²SCAN's, whose gap is 3.65 eV with the supercell's settings. These values leave out spin–orbit coupling, which narrows the ground state's gap by 0.59 eV. Unless it is said below, a deep level stays put while those edges move, so its depth changes by that edge's shift.", "The formation energies and levels are from single points in our DFT code with r²SCAN, at the same k-point, on the structures that VASP relaxed: the perfect cell's and the defect's at charges of +2, +1 and 0. The elements' energies are our DFT code's too, as the chemical potentials are. The structures, the spins, the orbitals that decide which states count and the relaxation that follows a capture are VASP's. So are r²SCAN's own gap and band edges above, and the energy by which the perfect crystal traps a carrier, which therefore compares only roughly with the energies here.", "The level (+2/0) takes more than one electron at once (negative U), and there the charge +1 lies 0.19 eV higher.", "At a charge of +2, it has 6 O at 2.10 Å, where Ga had 6 O at 2.00 Å. At a charge of 0, it has 6 O at 2.31 Å, where Ga had 6 O at 2.00 Å.", "These energies put the crystal 25 meV per atom above its competing phases of other formulas, which is within the functional's error, so it is taken as level with them, which narrows the chemical potentials' range or fixes them.", "At a charge of +2 the defect can capture an electron from the conduction-band bottom, which frees 2.70 eV. The atoms then move, by 2.0 amu^½ Å in mass-weighted distance, and give 1.20 eV to phonons, so the emission peaks at 1.51 eV. Of that relaxation, 0.33 eV is the correction for the cell's size, mostly for the ions' polarisation beyond it. The motion and its forces are only those within the cell. By the forces that set off that motion, the phonons' mean energy is 75 meV. That makes the band 0.71 eV wide at half its height in the cold, and 0.75 eV at 300 K. The classical barrier to capture and the Huang–Rhys factor are too sensitive to the small forces that were left on the initial structure to be given. Any error in HSE06's gap passes into these energies. This capture is at the level (+2/+1), 1.70 eV above the valence-band top and 2.70 eV below the conduction-band bottom. That isn't among the levels above, since the state at a charge of +1 misses being stable by 0.19 eV where it comes nearest. In that state, with one unpaired electron and 91% of the atoms' spin on one Bi and six O, it has 6 O at 2.21 Å, where Ga had 6 O at 2.00 Å. Stiff modes rule the phonons' mean energy, so a Huang–Rhys factor made from it would be a lower bound. The electron is taken from its band's edge, though by this method it first traps itself in this crystal, by 0.34 eV, which would lower the zero-phonon line by as much. In our tests in GaN, this method's emission peaks were 0.15 to 0.9 eV too low.", "No run was made at a negative charge, since the search stops where PBEsol shows no level of the defect's own for more electrons, so such a state isn't ruled out.", "O₂ is taken as no richer than at 1000 K and 1 bar, and all else is at 0 K. With the Fermi level less than 0.87 eV above the valence-band top its energy is below zero, so it would form until it had pushed the Fermi level back.", "The remaining notes are on the crystal's structure and ground state.", "The ground state's band edges weren't searched for again with spin–orbit coupling, so its gap with that may be too wide.", "Without spin–orbit coupling, a wide gap in r²SCAN of an oxide of Bi is typically within about 10% of the measured edge of absorption."]}, "run_times": {"this_property": ["Our DFT code, r²SCAN single point (80 atoms, 3×3×3 k-mesh): 11 s on 16 vCPUs (AMD EPYC).", "Our DFT code, HSE06 single point with band energies (80 atoms, 2×2×2 k-mesh, bands at 2 k-points): 6.7 min on 32 vCPUs (Intel Xeon).", "Our DFT code, r²SCAN single point with band energies (80 atoms, 3×3×3 k-mesh, bands at 4 k-points): 14 s on 16 vCPUs (AMD EPYC).", "Our DFT code, r²SCAN DFPT Γ-point phonons, permittivity and Born charges with their ground state (80 atoms, 3×3×3 k-mesh, further k-points of its own for the field's response): 8.0 min on 16 vCPUs (AMD EPYC).", "pydefect, finite-size charge corrections, 11 runs: 2 to 3 s each on 4 vCPUs, summing to 28 s.", "Our DFT code, r²SCAN single point, 4 runs (80 atoms, 1 k-point): from 23 s to 2.6 min (spin-polarised, charged cell) on 4 vCPUs (Intel Xeon), summing to 4.8 min.", "Its runs, timed or not, include those on the perfect crystal, and any on an element, but not those behind its hull of competing phases."]}}